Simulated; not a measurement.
{"subject": "InGaZnO₄ with W on 11.1% of the Ga sites (1.4×10²¹ cm⁻³)", "series": ["Dopants on 11.1% of the Ga sites of InGaZnO₄ (1.4×10²¹ cm⁻³)", "W on Ga in InGaZnO₄"], "host": {"name": "InGaZnO₄", "space_group": "R3m", "conventional_vectors_ang": {"a": [-1.655, 2.867, 0.0], "b": [3.311, 0.0, 0.0], "c": [0.0, 0.0, -25.765]}, "about": "Its lattice was relaxed beforehand in our DFT code, with r²SCAN. It's a crystal with its Ga and Zn in separate layers. Real IGZO has those mixed, and in transistors is mostly amorphous.", "conduction_edge_at": "Γ", "valence_edge_at": "0.33 of the way from Γ to Z"}, "cell": {"about": "One neutral dopant in a periodic cell with the undoped lattice, so the dopants form an ordered array, all of them substitutional, with no pairs, clusters or compensating defects. It doesn't show whether so much can be dissolved, or how much of it would be active in a real sample. In particular, one neutral dopant can't form a negative DX centre by taking another's electron.", "formula": "Zn9In9Ga8O36W", "nearest_dopants_apart_ang": 9.9, "vectors_ang": [[-4.966, 8.601, 0.0], [9.932, 0.0, 0.0], [4.966, -0.956, -8.588]]}, "structure": {"method": "r²SCAN in VASP 6.6.1 (our patched build), on a k-mesh of 3×3×3, through Γ, with our own optimiser. PBEsol first relaxed 7 starts with no symmetry in a cell of 63 atoms: the dopant on its site, with its neighbours moved out or in, with a bond broken in either of two ways, and shaken. r²SCAN then relaxed the lowest few there, each with the symmetry that it nearly had, and the best once more with no symmetry and a bond stretched. That search was repeated in a cell of 28 atoms, where free electrons cost more, and its best form, if new, was tried too. A form with less symmetry is taken only if it's lower by about 0.03 eV. In r²SCAN, a dopant whose valence differs from the replaced atom's began with a moment, and unless one is given lost it, or was lower without it. A hybrid's own relaxation, which wasn't run, might trap a carrier that this leaves free.", "known_error": "The search can miss a lower form for a dopant with two or more spare electrons. ", "site": "Ga site, beside 5 O", "point_group": "m", "dopant's_move_ang": 0.01, "bonds_ang": ["O 1.923", "O 1.925", "O 1.925", "O 2.052", "O 2.078"], "moment_bohr_magnetons": 2.01, "the_replaced_atom's_bonds_ang": ["O 1.911", "O 1.911", "O 1.911", "O 1.954", "O 1.971"], "atoms_near_the_dopant_ang": ["W 0.000 0.000 0.000", "O 0.000 -1.923 -0.007", "O -1.666 0.964 -0.004", "O 1.666 0.964 -0.004", "O 0.000 -0.006 2.052", "O 0.000 -0.001 -2.078", "Zn -1.681 0.978 -2.578", "Zn 1.681 0.978 -2.578", "Zn 0.000 -1.946 -2.594", "Ga 1.689 -2.894 0.013", "Ga -1.689 -2.894 0.013", "Ga 3.352 -0.017 0.012", "Ga -3.353 -0.017 0.012", "Ga -1.661 2.915 0.015", "Ga 1.661 2.915 0.015", "In -1.664 0.962 3.084", "In 1.664 0.962 3.084", "In 0.000 -1.925 3.114", "O 1.637 -2.853 1.953", "O -1.637 -2.853 1.953", "O 3.295 0.005 1.946", "O -3.295 0.005 1.946", "O 3.315 -1.916 -0.015", "O -3.315 -1.916 -0.015", "O 0.000 3.829 -0.023", "O -1.647 2.856 1.952", "O 1.647 2.856 1.952", "O 3.301 0.008 -1.948", "O -3.301 0.008 -1.948", "O 1.641 -2.866 -1.946", "O -1.641 -2.866 -1.946", "O -1.662 2.860 -1.946", "O 1.662 2.860 -1.946"], "other_forms": [{"energy_over_it_eV": 0.07, "site": "Ga site, beside 5 O", "point_group": "1", "keeps_the_site's_symmetry": false, "dopant's_move_ang": 0.3, "bonds_ang": ["O 1.843", "O 1.993", "O 2.008", "O 2.024", "O 2.030"], "moment_bohr_magnetons": 1.95}], "notes": ["This cell's shape keeps only a mirror of the crystal's symmetry.", "Another site or form lies close, and the other methods might prefer it."]}, "lattice_strain": {"method": "r²SCAN in VASP 6.6.1 (our patched build): the doped cell's stress, less the undoped cell's and corrected for the plane waves' cutoff and the forces left on its atoms, over the host's stiffness. This is the strain that would free the cell, to first order, averaged over the dopant's orientations. It includes the free carriers' own effect. The bands below are at the undoped lattice, and the gap's further change is the undoped host's under this strain, in r²SCAN.", "known_error": "Against measured lattices, for 17 dopants in Si, Ge, diamond, GaAs, GaSb and two oxides, the median error in the strain over the dopants' density was 0.25 Å³, or 9%, with every sign right, which passed our check. In those oxides, Nb's in SrTiO₃ was 1% too large, and Sn's in In₂O₃ 37% too small. It has no layered host.", "mean_linear_strain_percent": 0.541, "by_axis_percent": {"across c": 0.609, "along c": 0.404}, "linear_strain_over_the_dopants'_density_ang3": 3.97, "gap's_further_change_eV": -0.059}, "bands": {"method": "Each method is a self-consistent run in VASP 6.6.1 (our patched build) on the structure above, with a Gaussian smearing of 0.08 eV and no spin–orbit coupling. Our own script unfolds its orbitals by projecting them on the host's Bloch states. A doped cell's band edge is where most of the weight of the host's edge state has gone, so the dopant's own states may lie in the gap beyond it. Where the dopant splits degenerate states, an edge or valley is the mean of those that fold onto one k-point of the cell. Changes are from the same cell with no dopant, and an edge's own shift is against the mean potential at the cores of the host's atoms beyond the dopant's neighbours. A share on an atom is that of the weight within all the atoms' spheres. Carriers count as free where over half of their orbital (or 35%, if that gives a whole number of them) lies on the host's few states nearest the edge, or nearly all on its nearest dozen, and the edge itself holds some. Two filled orbitals that share one such state evenly count as one. The plane waves reach 430 eV, with the PAW files Ga_d_GW, In_d_GW, O_GW, W_sv and Zn_GW. The undoped host's Fermi surface for that many carriers comes from fine k-meshes of its primitive cell, in the same method, at 0 K, and gives the rigid bands' values. The unfolded band's shift and slope at one pair of k-points then give the values with the dopant, and those with the same carriers in a uniform background in its place. Those points lie away from the array's Bragg planes, on HSE06's surface for the nearest of 0.5, 1, 2 or 3 carriers in the cell. An ordered array also slows an orbital just by mixing in the host's states that it folds nearby, as a random alloy wouldn't. So the slope is divided by that which the same mixture of up to 14 of the nearest would have in the rigid bands. The Fermi level and the edges keep the array's repulsion between those states, except among nearly level ones, whose mean is taken. The optical mass is ne²/ε₀ωp², with ωp unscreened, so a measured plasma edge lies lower by about √ε∞. It has no enhancement by phonons. None of these functionals has the carriers' dynamical screening, which narrows a real doped crystal's gap, and only the hybrid has part of their exchange. The absorption edge is the lowest vertical transition that the carriers don't block, whether or not it's allowed, with no excitons or band tails. The band that holds no carriers is taken to shift as its edge does. The array folds host states near the conduction edge onto each other, and the dopant's self-consistent potential mixes them. The scattering potential is the root-mean-square matrix element between those that first become nearly level, about 1.51 eV from the edge and 0.73 Å⁻¹ apart, times the cell's volume. Where a second band is nearly level at the same wavevector, the mean includes the element with it too, which may be zero by symmetry. In the Born approximation the rate of scattering between them goes as its square. It isn't a mobility, and says nothing of scattering between other states. It's left out where the dopant mixes them strongly with further levels. Levels are from the doped cell's valence edge, and their ranges are over the k-points that were run. The dopant's own are the states with over a quarter of their weight on it, within the energies that were looked at.", "known_error": "The masses missed our check against measured plasma energies: for 10 pairs of host and dopant, HSE06's median error was 32%, and the meta-GGAs' 19 to 34%. In HSE06, Mo in In₂O₃ got no mass, and counts as a miss. P in Ge was within 1%, Sn in In₂O₃ about 10% too light, C in GaAs 45% too heavy, and Nb in SrTiO₃ 65% too light. Two labs' masses for Al in ZnO themselves differ by a factor of 1.8. The rise of the absorption edge, or of the Fermi level over the valence edge, missed our check: for 10 donors in oxides and GaN, HSE06's was always above the measured one, by a median of 0.24 eV, or 82%, and the meta-GGAs' by 0.23 to 0.29 eV. It had the right order in 39 of the 41 pairs of one lab's samples that differ by over 0.05 eV. The gap's narrowing by carriers missed our check: for Si in β-Ga₂O₃ and Zn in GaAs, HSE06 gave only about 12% of that inferred from measurements, and the meta-GGAs about 5%. Which of a dopant's carriers are bound, and its own levels, weren't checked against measurements, and one dopant in a cell can't be a mixture of charge states. Mo on 6.25% of In₂O₃'s In sites has no free electrons here in HSE06, though measured Mo-doped films have 2 to 5×10²⁰ cm⁻³. In our tests on F in ZnO and Al in Si, a cutoff of 620 eV with finer grids moved the meta-GGAs' change of gap, Fermi level and mass by at most 1%. For Al in 54 atoms of Si, a finer k-mesh moved HSE06's by 3%, 1% and under 1%. The array's shape matters. For 147 dopants in two shapes of cell, scaled to one concentration, r²SCAN's change of gap differed by a median of 0.012 eV (28% of it), and for one in ten by over 0.04 eV, or more than its own size. Between two shapes of cell, for 120 donors and acceptors in r²SCAN, the dopant's effect on the Fermi level differed by a median of 0.006 eV (2% of its depth), and for one in ten by over 0.04 eV (9%). Its effect on the mass differed by under 4% of the mass for nine in ten. ", "HSE06, a screened hybrid": {"k_mesh": "2×2×2, shifted off Γ", "spin": "It was started with a moment, and the array's moments are all parallel. An edge's level is the two spins' mean.", "outcome": "Each dopant gives 1 free electron to the host's conduction band, or 1.4×10²¹ cm⁻³.", "moment_bohr_magnetons": {"cell": 2.01, "in_the_dopant's_sphere": 1.55, "in_its_neighbours'": 0.14}, "undoped_gap_eV": 2.995, "gap_change_eV": -0.064, "conduction_edge": {"shift_eV": -0.121, "weight_kept_percent": 98, "on_the_dopant_percent": 1.2, "minority_spin_over_majority_eV": 0.033}, "valence_edge": {"shift_eV": -0.058, "weight_kept_percent": 93, "on_the_dopant_percent": 0.4, "minority_spin_over_majority_eV": 0.021}, "free_electrons": {"with_the_dopant": {"fermi_level_above_the_conduction_edge_eV": 1.327, "fermi_level_above_the_valence_edge_eV": 4.258, "absorption_edge's_rise_eV": 1.259, "optical_mass_in_electron_masses": 0.452, "unscreened_plasma_energy_eV": 2.04}, "undoped_in_a_uniform_background": {"gap_change_eV": -0.13, "fermi_level_above_the_conduction_edge_eV": 1.374, "absorption_edge's_rise_eV": 1.253, "optical_mass_in_electron_masses": 0.441, "unscreened_plasma_energy_eV": 2.06}, "undoped_with_rigid_bands": {"fermi_level_above_the_conduction_edge_eV": 1.329, "absorption_edge's_rise_eV": 1.338, "optical_mass_in_electron_masses": 0.453, "optical_mass_by_axis": {"across c": 0.424, "along c": 0.526}, "unscreened_plasma_energy_eV": 2.04, "states_at_the_fermi_level_per_eV_cm3": 2e+21}}, "band_at_the_fermi_surface": {"slope_over_the_undoped_band's": 1.0, "with_only_the_seven_nearest_put_down_to_the_array": 1.0, "with_the_array's_own_slowing": 1.0, "weight_kept_percent": 96, "on_the_dopant_percent": 2.4, "mostly_in_its_shell": "d", "on_the_replaced_atom_when_undoped_percent": 1.8}, "scattering_potential_for_electrons_eV_ang3": 51.0, "impurity_bands_in_the_gap": [{"spin": "majority", "mean_eV": 2.63, "range_eV": [2.61, 2.66], "filled_percent": 100, "on_the_dopant_percent": 72, "on_its_neighbours_percent": 19, "can_hold_electrons": 2}], "dopant's_own_levels": [{"shell": "d", "lies": "in the gap", "spin": "majority", "mean_eV": 2.63, "range_eV": [2.61, 2.66], "filled_percent": 100, "on_the_dopant_percent": 72}, {"shell": "d", "lies": "in the conduction band", "spin": "majority", "mean_eV": 5.1, "range_eV": [5.01, 5.17], "filled_percent": 0, "on_the_dopant_percent": 64}, {"shell": "d", "lies": "in the conduction band", "spin": "minority", "mean_eV": 5.85, "range_eV": [5.59, 6.24], "filled_percent": 0, "on_the_dopant_percent": 56}], "energies_looked_at_eV": [-1.1, 6.4]}, "r²SCAN, a meta-GGA": {"k_mesh": "3×3×3, through Γ", "spin": "It was started with a moment, and the array's moments are all parallel. An edge's level is the two spins' mean.", "outcome": "Each dopant gives 1 free electron to the host's conduction band, or 1.4×10²¹ cm⁻³.", "moment_bohr_magnetons": {"cell": 2.01, "in_the_dopant's_sphere": 1.5, "in_its_neighbours'": 0.16}, "undoped_gap_eV": 1.749, "gap_change_eV": 0.075, "conduction_edge": {"shift_eV": 0.015, "weight_kept_percent": 98, "on_the_dopant_percent": 1.2, "minority_spin_over_majority_eV": 0.034}, "valence_edge": {"shift_eV": -0.06, "weight_kept_percent": 95, "on_the_dopant_percent": 0.5, "minority_spin_over_majority_eV": 0.019}, "free_electrons": {"with_the_dopant": {"fermi_level_above_the_conduction_edge_eV": 1.293, "fermi_level_above_the_valence_edge_eV": 3.117, "absorption_edge's_rise_eV": 1.366, "optical_mass_in_electron_masses": 0.481, "unscreened_plasma_energy_eV": 1.98}, "undoped_in_a_uniform_background": {"gap_change_eV": -0.002, "fermi_level_above_the_conduction_edge_eV": 1.344, "absorption_edge's_rise_eV": 1.35, "optical_mass_in_electron_masses": 0.463, "unscreened_plasma_energy_eV": 2.01}, "undoped_with_rigid_bands": {"fermi_level_above_the_conduction_edge_eV": 1.338, "absorption_edge's_rise_eV": 1.346, "optical_mass_in_electron_masses": 0.464, "optical_mass_by_axis": {"across c": 0.444, "along c": 0.512}, "unscreened_plasma_energy_eV": 2.01, "states_at_the_fermi_level_per_eV_cm3": 2.1e+21}}, "band_at_the_fermi_surface": {"slope_over_the_undoped_band's": 0.97, "with_only_the_seven_nearest_put_down_to_the_array": 0.96, "with_the_array's_own_slowing": 0.96, "weight_kept_percent": 94, "on_the_dopant_percent": 3.6, "mostly_in_its_shell": "d", "on_the_replaced_atom_when_undoped_percent": 1.8}, "scattering_potential_for_electrons_eV_ang3": 57.0, "dopant's_own_levels": [{"shell": "d", "lies": "in the conduction band", "spin": "majority", "mean_eV": 2.47, "range_eV": [2.44, 2.49], "filled_percent": 100, "on_the_dopant_percent": 71}, {"shell": "d", "lies": "in the conduction band", "spin": "majority", "mean_eV": 3.75, "range_eV": [3.62, 3.84], "filled_percent": 0, "on_the_dopant_percent": 61}, {"shell": "d", "lies": "in the conduction band", "spin": "minority", "mean_eV": 4.5, "range_eV": [4.22, 4.8], "filled_percent": 0, "on_the_dopant_percent": 63}], "energies_looked_at_eV": [-1.2, 5.3]}, "TASK, a meta-GGA made for band gaps": {"k_mesh": "3×3×3, through Γ", "spin": "It was started with a moment, and the array's moments are all parallel. An edge's level is the two spins' mean.", "outcome": "Each dopant gives 1 free electron to the host's conduction band, or 1.4×10²¹ cm⁻³.", "moment_bohr_magnetons": {"cell": 2.03, "in_the_dopant's_sphere": 1.64, "in_its_neighbours'": 0.06}, "undoped_gap_eV": 2.671, "gap_change_eV": 0.043, "conduction_edge": {"shift_eV": -0.023, "weight_kept_percent": 98, "on_the_dopant_percent": 1.2, "minority_spin_over_majority_eV": 0.056}, "valence_edge": {"shift_eV": -0.066, "weight_kept_percent": 95, "on_the_dopant_percent": 0.5, "minority_spin_over_majority_eV": 0.02}, "free_electrons": {"with_the_dopant": {"fermi_level_above_the_conduction_edge_eV": 1.181, "fermi_level_above_the_valence_edge_eV": 3.895, "absorption_edge's_rise_eV": 1.217, "optical_mass_in_electron_masses": 0.574, "unscreened_plasma_energy_eV": 1.81}, "undoped_in_a_uniform_background": {"gap_change_eV": -0.034, "fermi_level_above_the_conduction_edge_eV": 1.261, "absorption_edge's_rise_eV": 1.239, "optical_mass_in_electron_masses": 0.47, "unscreened_plasma_energy_eV": 2.0}, "undoped_with_rigid_bands": {"fermi_level_above_the_conduction_edge_eV": 1.249, "absorption_edge's_rise_eV": 1.26, "optical_mass_in_electron_masses": 0.474, "optical_mass_by_axis": {"across c": 0.443, "along c": 0.549}, "unscreened_plasma_energy_eV": 1.99, "states_at_the_fermi_level_per_eV_cm3": 2.1e+21}}, "band_at_the_fermi_surface": {"slope_over_the_undoped_band's": 0.84, "with_only_the_seven_nearest_put_down_to_the_array": 0.83, "with_the_array's_own_slowing": 0.82, "weight_kept_percent": 73, "on_the_dopant_percent": 14.0, "mostly_in_its_shell": "d", "on_the_replaced_atom_when_undoped_percent": 2.1}, "impurity_bands_in_the_gap": [{"spin": "majority", "mean_eV": 2.48, "range_eV": [2.46, 2.49], "filled_percent": 100, "on_the_dopant_percent": 71, "on_its_neighbours_percent": 20, "can_hold_electrons": 2}], "dopant's_own_levels": [{"shell": "d", "lies": "in the gap", "spin": "majority", "mean_eV": 2.48, "range_eV": [2.46, 2.49], "filled_percent": 100, "on_the_dopant_percent": 71}, {"shell": "d", "lies": "in the conduction band", "spin": "majority", "mean_eV": 3.98, "range_eV": [3.93, 3.99], "filled_percent": 0, "on_the_dopant_percent": 60}, {"shell": "d", "lies": "in the conduction band", "spin": "majority", "mean_eV": 4.1, "range_eV": [4.02, 4.16], "filled_percent": 0, "on_the_dopant_percent": 67}, {"shell": "d", "lies": "in the conduction band", "spin": "minority", "mean_eV": 5.25, "range_eV": [5.03, 5.57], "filled_percent": 0, "on_the_dopant_percent": 67}], "energies_looked_at_eV": [-1.2, 6.2], "notes": ["The mass with the dopant is rough, and may change much with the cell, since the band keeps only 51% of its weight at the sampled k-points."]}, "LAK, a meta-GGA made for gaps and bonding": {"k_mesh": "3×3×3, through Γ", "spin": "It was started with a moment, and the array's moments are all parallel. An edge's level is the two spins' mean.", "outcome": "Each dopant gives 1 free electron to the host's conduction band, or 1.4×10²¹ cm⁻³.", "moment_bohr_magnetons": {"cell": 2.01, "in_the_dopant's_sphere": 1.55, "in_its_neighbours'": 0.16}, "undoped_gap_eV": 1.981, "gap_change_eV": 0.089, "conduction_edge": {"shift_eV": 0.028, "weight_kept_percent": 98, "on_the_dopant_percent": 1.3, "minority_spin_over_majority_eV": 0.035}, "valence_edge": {"shift_eV": -0.061, "weight_kept_percent": 95, "on_the_dopant_percent": 0.5, "minority_spin_over_majority_eV": 0.02}, "free_electrons": {"with_the_dopant": {"fermi_level_above_the_conduction_edge_eV": 1.26, "fermi_level_above_the_valence_edge_eV": 3.331, "absorption_edge's_rise_eV": 1.345, "optical_mass_in_electron_masses": 0.483, "unscreened_plasma_energy_eV": 1.97}, "undoped_in_a_uniform_background": {"gap_change_eV": 0.017, "fermi_level_above_the_conduction_edge_eV": 1.312, "absorption_edge's_rise_eV": 1.337, "optical_mass_in_electron_masses": 0.463, "unscreened_plasma_energy_eV": 2.02}, "undoped_with_rigid_bands": {"fermi_level_above_the_conduction_edge_eV": 1.309, "absorption_edge's_rise_eV": 1.317, "optical_mass_in_electron_masses": 0.464, "optical_mass_by_axis": {"across c": 0.443, "along c": 0.511}, "unscreened_plasma_energy_eV": 2.01, "states_at_the_fermi_level_per_eV_cm3": 2.1e+21}}, "band_at_the_fermi_surface": {"slope_over_the_undoped_band's": 0.96, "with_only_the_seven_nearest_put_down_to_the_array": 0.96, "with_the_array's_own_slowing": 0.95, "weight_kept_percent": 93, "on_the_dopant_percent": 3.9, "mostly_in_its_shell": "d", "on_the_replaced_atom_when_undoped_percent": 1.9}, "dopant's_own_levels": [{"shell": "d", "lies": "in the conduction band", "spin": "majority", "mean_eV": 2.32, "range_eV": [2.3, 2.34], "filled_percent": 100, "on_the_dopant_percent": 71}, {"shell": "d", "lies": "in the conduction band", "spin": "majority", "mean_eV": 3.87, "range_eV": [3.77, 3.97], "filled_percent": 0, "on_the_dopant_percent": 65}, {"shell": "d", "lies": "in the conduction band", "spin": "minority", "mean_eV": 4.56, "range_eV": [4.43, 4.64], "filled_percent": 0, "on_the_dopant_percent": 60}, {"shell": "d", "lies": "in the conduction band", "spin": "minority", "mean_eV": 5.06, "range_eV": [4.96, 5.25], "filled_percent": 0, "on_the_dopant_percent": 64}], "energies_looked_at_eV": [-1.2, 5.6]}, "agreement": "The methods agree on the number of free carriers. At the undoped lattice the gap narrows in HSE06, and widens in r²SCAN, TASK and LAK. Against the rigid bands', the optical mass changes by no more than 8% in HSE06, r²SCAN and LAK, and rises in TASK. That difference may be due to the correction for the array, rather than to the functionals."}, "run_times": ["PBEsol relaxation of a doped cell in VASP, 14 runs (28 to 63 atoms): 150 to 1,272 s each on 8 vCPUs (AMD EPYC).", "r²SCAN relaxation of a doped cell in VASP, 11 runs (28 to 63 atoms): 1,013 to 6,152 s each on 32 vCPUs (AMD EPYC).", "r²SCAN relaxation of a doped cell in VASP, 2 runs (28 atoms): 1,373 to 1,527 s each on 16 vCPUs (AMD EPYC).", "r²SCAN bands of the doped cell in VASP (63 atoms): 1,326 s on 32 vCPUs (AMD EPYC).", "r²SCAN bands of the undoped cell in VASP (63 atoms): 956 s on 32 vCPUs (AMD EPYC).", "r²SCAN bands of the undoped cell with carriers in a uniform background in VASP (63 atoms): 1,035 s on 32 vCPUs (AMD EPYC).", "TASK bands of the doped cell in VASP (63 atoms): 4,409 s on 32 vCPUs (AMD EPYC).", "TASK bands of the undoped cell in VASP (63 atoms): 1,059 s on 32 vCPUs (AMD EPYC).", "TASK bands of the undoped cell with carriers in a uniform background in VASP (63 atoms): 1,201 s on 32 vCPUs (AMD EPYC).", "LAK bands of the doped cell in VASP (63 atoms): 2,102 s on 32 vCPUs (AMD EPYC).", "LAK bands of the undoped cell in VASP (63 atoms): 660 s on 32 vCPUs (AMD EPYC).", "LAK bands of the undoped cell with carriers in a uniform background in VASP (63 atoms): 669 s on 32 vCPUs (AMD EPYC).", "HSE06 bands of the doped cell in VASP (63 atoms): 17,089 s on 32 vCPUs (AMD EPYC).", "HSE06 bands of the undoped cell in VASP (63 atoms): 5,249 s on 32 vCPUs (AMD EPYC).", "HSE06 bands of the undoped cell with carriers in a uniform background in VASP (63 atoms): 11,354 s on 32 vCPUs (Intel Xeon).", "r²SCAN stress of the doped cell in VASP (63 atoms): 2,254 s on 32 vCPUs (AMD EPYC).", "r²SCAN stress of the undoped cell in VASP (63 atoms): 613 s on 32 vCPUs (AMD EPYC)."]}